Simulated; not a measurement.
{"formula": "RhSbP", "space_group": "P2_1/c", "property": "electronic permittivity and Born charges", "method": {"name": "HSE06 perturbation theory, with the ions held, on the structure from r²SCAN", "program": "dft", "known_error": "In our tests of HSE06 on 19 crystals without moments, the electronic permittivity was typically 2% from the measured one, and at worst 35% too low."}, "notes": ["The structure's stability wasn't tested in HSE06.", "The values leave out spin–orbit coupling."], "caution": "Some of these results are doubtful; see the notes after them.", "structure": {"cell": {"a": 6.239, "b": 6.199, "c": 6.256, "beta": 113.52}, "sites": [["Rh", "4e", 0.2058, 0.0158, 0.2032], ["Sb", "4e", 0.3421, 0.6237, 0.1402], ["P", "4e", 0.1488, 0.1364, 0.8273]], "relaxed_in": "r²SCAN", "starting_structure": "a calculated one from the Alexandria database"}, "values": {"electronic_permittivity": null, "refractive_index": null, "principal_refractive_indices": null, "birefringence": null, "reflectance_below_the_gap": null, "electronic_polarisability_Å3_per_formula_unit": null, "electronic_permittivity_tensor": null, "born_charges_e": null}, "ground_state": {"method": "r²SCAN", "program": "dft", "energy_above_hull_meV_per_atom": 0, "magnetic_order": "none"}, "notes_on_the_results": {"notes": ["The numbers that follow are only as calculated, and are too unsure to count as results. The response to a field didn't converge with the k-points of our usual mesh, and no finer one was run.", "Electronic permittivity ε∞, with the ions held: 19.44 along b, and from 18.13 to 18.82 in the plane of a and c, with a mean of 18.79. Well below the gap and above the vibrations, the mean gives a refractive index of 4.335, and the birefringence is 0.151.", "Born charges in e, as means over directions: Rh −5.19 (principal values −5.99, −5.46 and −4.13), Sb +2.83 (principal values +2.54, +2.74 and +3.20), P +2.37 (principal values +1.56, +2.46 and +3.09).", "Where the gap without exact exchange is narrow or closed, as it is here, HSE06's electronic permittivity can be far off.", "The remaining notes are on the crystal's structure and ground state.", "Without spin–orbit coupling, a narrow gap in r²SCAN of a compound of Sb, Te, Hg or Tl can be too wide as well as too narrow."]}, "run_times": {"this_property": ["HSE06 single point (12 atoms, 40 k-points): 12 s on 16 vCPUs (AMD EPYC).", "HSE06 DFPT permittivity and Born charges with their ground state (12 atoms, 40 k-points): 38 min on 16 vCPUs (Intel Xeon).", "Together these used 10 vCPU-hours."]}}